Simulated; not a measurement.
{"material": "ZrO2 with Gd on 6.25% of the cation sites and compensating vacancies on 1.56% of the O sites, as a (001) film at 0% biaxial strain", "series": ["Fluorite oxides with 2 Gd on cation sites and 1 anion vacancy, in a cell of 32 formula units, as a (001) film at 0% strain: the host changes", "ZrO2 with 2 X on cation sites and 1 anion vacancy, in a cell of 32 formula units, as a (001) film at 0% strain: the element X changes", "ZrO2 with 2n Gd on cation sites and n anion vacancies, in a cell of 32 formula units, as a (001) film at 0% strain: the number n changes", "ZrO2 with 2 Gd on cation sites and 1 anion vacancy, in a cell of 32 formula units, as a (001) film: the strain changes"], "method": "Plane-wave PAW DFT in our DFT code, with static nuclei, in a neutral periodic cell of 32 formula units, Zr30Gd2O63. Structures were searched with the learned potential PET-MAD, which also proposed the steps, and relaxed on r²SCAN+rVV10's forces at the k-point (¼, ¼, ¼). Values in r²SCAN, PBEsol and LDA are each relaxed again in that functional, on its own lattice, and HSE06's are single points on the r²SCAN+rVV10 structures. Energies, gaps and charges are taken on four k-points that include Γ, after a search for lower electronic states, which also tries spin in the main method, and in the others if the gap is narrow. A gap is between the last filled and the first empty level there, a defect's included. The smooth cutoff is centred at 570 eV, or 510 eV in HSE06. The film is a bulk cell with no surfaces, whose plane is held at this strain from the same composition's stress-free polar phase (positive is tensile). It can stretch and shear out of that plane. The polar phase's long axis is a, its polar and spacer layers alternate along b, and its polar axis is c. Space groups are those of the pure oxides. Each phase was tested for a plateau by relaxing its atoms further, towards 0.001 eV/Å, and then its cell if they moved, and any fall of over 0.5 meV per formula unit was kept. The cations are in one fixed quasi-random arrangement. The 4f shell of Gd is held in the core. Coordinations are Hoppe's effective ones, with their weighted bond lengths. PET-MAD tried each compensating vacancy or guest anion on each site in turn, separately in each stress-free phase. The search for the tetragonal phase leans against forms in which Hf and Zr lose their eighth bond, and of two searches for a sevenfold phase, one that keeps it whole is preferred to one that half collapses. Each rival phase is clamped to the same plane, in the lowest of the orientations that fit it best. The polar phase has the film's named orientation, and is listed again in its own lowest one, which is the fair match for its rivals. Lattices are in the first one's axes. The orientations that are tried follow the pure phase's shape and symmetry, so with dopants or vacancies an untried one can lie lower. The other methods keep the main one's orientations, which needn't be their lowest, as the functionals differ in how far they favour a denser one. A phase that wasn't found may last in an orientation that fits less well. Two cells' levels are lined up by the mean electrostatic potential at their O atoms. There is no vibrational, surface or interface energy.", "known_errors": ["The checks against measurements give mean differences, for r²SCAN+rVV10 unless another method is named. Our marks were set beforehand. A value's is in brackets, and changes between compositions or stresses have to be within 50% of their size, with 80% going the right way.", "The polar phase's lattice constants, against measured ones of HfO2 with Ce, Y or Zr and of ZrO2: 0.6% off on 16 values (mark 1%). This met our marks.", "The HSE06 gap, against a film of Hf0.5Zr0.5O2: 6% too high on 1 value (mark 10%). This met our marks.", "The tetragonal phase's energy over the monoclinic's at 0 K, against the heats of that change in hot HfO2 and ZrO2: 28% too high on 2 values (mark 30%); the change is 98% off. This missed our marks.", "Whether the dopants with which one lab found a high remanent polarisation (Y, La, Sr, Ba, Nd, Sm and Er) favour polar over monoclinic HfO2, at 6.25%, more than those with a low one (Al, Ga, In, Mg, Co and Ni): 42 of 42 pairs go the right way. This met our marks. The order within either group wasn't tested.", "Which way HfO2's phases move with more Y, Sr, Ba, Mg or Ce, against experiment: 5 of 6 go the right way. This met our marks. The wrong one is Mg's.", "Other dopants weren't checked, nor the effects of vacancies or strain.", "VASP's r²SCAN+rVV10 differs by 6% on 23 energies (of 36 meV per formula unit on average).", "In undoped crystals, on 33 energies (of 47 meV per formula unit on average), the differences from the RPA are 6% for r²SCAN+rVV10, 33% for r²SCAN, 13% for PBEsol, 35% for LDA and 50% for HSE06.", "A doped cell's stress-free phases are searched twice, the second time harder. So a lower form may remain.", "Another quasi-random arrangement of the dopants changed 84 energies between phases by 24% on average, and 28 meV per formula unit at most."], "energy_over_the_polar_phase_meV_per_formula_unit": {"monoclinic (P2₁/c)": {"r²SCAN+rVV10": -15.1, "r²SCAN": -29.6, "PBEsol": -33.1, "LDA": -19.8, "HSE06": -40.5, "methods_agree_on_the_sign": "yes"}, "antipolar orthorhombic (Pbca)": {"r²SCAN+rVV10": -6.6, "r²SCAN": -2.0, "PBEsol": -4.0, "LDA": -6.6, "HSE06": 1.2, "methods_agree_on_the_sign": "too close to tell"}, "tetragonal (P4₂/nmc)": {"r²SCAN+rVV10": 6.6, "r²SCAN": 11.6, "PBEsol": 8.2, "LDA": -6.9, "HSE06": 14.6, "methods_agree_on_the_sign": "no"}, "best-oriented polar": {"r²SCAN+rVV10": 0.0, "r²SCAN": 0.0, "PBEsol": 0.0, "LDA": 0.0, "HSE06": 0.0, "methods_agree_on_the_sign": "too close to tell"}}, "lowest_of_these": {"r²SCAN+rVV10": "monoclinic", "r²SCAN": "monoclinic", "PBEsol": "monoclinic", "LDA": "monoclinic", "HSE06": "monoclinic"}, "changes": {"from": "ZrO2 with Gd on 6.25% of the cation sites and compensating vacancies on 1.56% of the O sites, stress-free", "the monoclinic (P2₁/c) phase's energy over that of the polar phase in the film's named orientation, in meV per formula unit": {"r²SCAN+rVV10": 6.9, "r²SCAN": 9.2, "PBEsol": 7.7, "LDA": 6.7, "HSE06": 11.8, "methods_agree_on_the_sign": "yes"}, "the antipolar orthorhombic (Pbca) phase's energy over that of the polar phase in the film's named orientation, in meV per formula unit": {"r²SCAN+rVV10": 1.6, "r²SCAN": 2.0, "PBEsol": 1.6, "LDA": 1.3, "HSE06": 1.8, "methods_agree_on_the_sign": "too close to tell"}, "the tetragonal (P4₂/nmc) phase's energy over that of the polar phase in the film's named orientation, in meV per formula unit": {"r²SCAN+rVV10": 9.2, "r²SCAN": 7.1, "PBEsol": 10.4, "LDA": 16.0, "HSE06": 8.9, "methods_agree_on_the_sign": "yes"}, "the polar phase's gap, in eV": {"r²SCAN+rVV10": -0.01, "r²SCAN": -0.01, "PBEsol": 0.0, "LDA": -0.01, "HSE06": -0.01, "methods_agree_on_the_sign": "too close to tell"}, "the polar phase's last filled and first empty levels, in eV": {"HSE06": [0.0, -0.01]}}, "phases": {"polar orthorhombic (Pca2₁)": {"search": "PET-MAD relaxed 17 starts, of which 17 kept this phase, and r²SCAN+rVV10 refined 1.", "r²SCAN+rVV10": {"a_b_c_A": [5.277, 5.088, 5.126], "angles_deg": [89.5, 89.6, 90.0], "volume_per_cation_site_A3": 34.4, "by_element": {"Gd": {"coordination": 6.9, "bond_A": 2.325, "bader_charge_e": 2.21}, "Zr": {"coordination": 6.6, "bond_A": 2.143, "bader_charge_e": 2.69}, "O": {"coordination": 3.4, "bond_A": 2.148, "bader_charge_e": -1.35}}, "mean_anion_shifts_from_fluorite_A": {"tetragonal_along_a": 0.331, "polar_along_c": 0.26, "antipolar_along_c": 0.251}, "mean_stress_in_the_plane_GPa": 0.0, "rms_shift_from_the_pure_phase_A": 0.13}, "r²SCAN": {"a_b_c_A": [5.292, 5.099, 5.139], "angles_deg": [89.5, 89.6, 90.0]}, "PBEsol": {"a_b_c_A": [5.262, 5.077, 5.112], "angles_deg": [89.5, 89.7, 90.0]}, "LDA": {"a_b_c_A": [5.216, 5.043, 5.074], "angles_deg": [89.5, 89.7, 90.0]}, "gap_eV": {"r²SCAN+rVV10": 3.95, "r²SCAN": 3.99, "PBEsol": 3.5, "LDA": 3.51, "HSE06": 5.04}, "lowest_sites_found": [{"what": "anion vacancy", "bonded_sites": ["Zr", "Zr", "Zr"], "nearest_dopant_A": 4.4}]}, "monoclinic (P2₁/c)": {"search": "PET-MAD relaxed 20 starts, of which 20 kept this phase, and r²SCAN+rVV10 refined 4.", "r²SCAN+rVV10": {"a_b_c_A": [5.277, 5.088, 5.32], "angles_deg": [98.4, 90.1, 90.0], "volume_per_cation_site_A3": 35.32, "by_element": {"Gd": {"coordination": 6.8, "bond_A": 2.294, "bader_charge_e": 2.2}, "Zr": {"coordination": 6.6, "bond_A": 2.137, "bader_charge_e": 2.68}, "O": {"coordination": 3.4, "bond_A": 2.143, "bader_charge_e": -1.34}}, "mean_stress_in_the_plane_GPa": -1.4}, "r²SCAN": {"a_b_c_A": [5.292, 5.099, 5.349], "angles_deg": [98.6, 90.1, 90.0]}, "PBEsol": {"a_b_c_A": [5.262, 5.077, 5.323], "angles_deg": [98.8, 90.1, 90.0]}, "LDA": {"a_b_c_A": [5.216, 5.043, 5.275], "angles_deg": [98.8, 90.1, 90.0]}, "gap_eV": {"r²SCAN+rVV10": 4.13, "r²SCAN": 4.19, "PBEsol": 3.68, "LDA": 3.65, "HSE06": 5.24}, "last_filled_and_first_empty_levels'_shifts_from_the_polar_phase_eV": {"HSE06": [-0.09, 0.11]}, "lowest_sites_found": [{"what": "anion vacancy", "bonded_sites": ["Zr", "Zr", "Zr"], "nearest_dopant_A": 3.5}]}, "antipolar orthorhombic (Pbca)": {"search": "PET-MAD relaxed 18 starts, of which 18 kept this phase, and r²SCAN+rVV10 refined 2.", "r²SCAN+rVV10": {"a_b_c_A": [5.277, 5.088, 5.062], "angles_deg": [90.1, 90.2, 90.0], "volume_per_cation_site_A3": 33.98, "by_element": {"Gd": {"coordination": 6.4, "bond_A": 2.292, "bader_charge_e": 2.19}, "Zr": {"coordination": 6.7, "bond_A": 2.146, "bader_charge_e": 2.69}, "O": {"coordination": 3.4, "bond_A": 2.149, "bader_charge_e": -1.35}}, "mean_stress_in_the_plane_GPa": -1.0}, "r²SCAN": {"a_b_c_A": [5.292, 5.099, 5.074], "angles_deg": [90.1, 90.2, 90.0]}, "PBEsol": {"a_b_c_A": [5.262, 5.077, 5.052], "angles_deg": [90.1, 90.2, 90.0]}, "LDA": {"a_b_c_A": [5.216, 5.043, 5.018], "angles_deg": [90.1, 90.2, 90.0]}, "gap_eV": {"r²SCAN+rVV10": 3.84, "r²SCAN": 3.9, "PBEsol": 3.42, "LDA": 3.4, "HSE06": 4.93}, "last_filled_and_first_empty_levels'_shifts_from_the_polar_phase_eV": {"HSE06": [-0.11, -0.23]}, "lowest_sites_found": [{"what": "anion vacancy", "bonded_sites": ["Gd", "Zr", "Zr"], "nearest_dopant_A": 2.0}]}, "tetragonal (P4₂/nmc)": {"search": "PET-MAD relaxed 17 starts, of which 17 kept this phase, and r²SCAN+rVV10 refined 1.", "r²SCAN+rVV10": {"a_b_c_A": [5.277, 5.088, 5.099], "angles_deg": [90.4, 89.9, 90.0], "volume_per_cation_site_A3": 34.23, "by_element": {"Gd": {"coordination": 7.7, "bond_A": 2.347, "bader_charge_e": 2.22}, "Zr": {"coordination": 6.5, "bond_A": 2.151, "bader_charge_e": 2.69}, "O": {"coordination": 3.3, "bond_A": 2.16, "bader_charge_e": -1.35}}, "mean_stress_in_the_plane_GPa": 2.1, "rms_shift_from_the_pure_phase_A": 0.12, "share_of_Hf_and_Zr_with_eight_bonds_of_those_that_vacancies_allow": 0.95}, "r²SCAN": {"a_b_c_A": [5.292, 5.099, 5.112], "angles_deg": [90.5, 89.9, 90.0]}, "PBEsol": {"a_b_c_A": [5.262, 5.077, 5.084], "angles_deg": [90.5, 89.9, 90.0]}, "LDA": {"a_b_c_A": [5.216, 5.043, 5.04], "angles_deg": [90.4, 89.9, 90.0]}, "gap_eV": {"r²SCAN+rVV10": 4.54, "r²SCAN": 4.56, "PBEsol": 4.03, "LDA": 4.0, "HSE06": 5.64}, "last_filled_and_first_empty_levels'_shifts_from_the_polar_phase_eV": {"HSE06": [-0.13, 0.46]}, "lowest_sites_found": [{"what": "anion vacancy", "bonded_sites": ["Zr", "Zr", "Zr", "Zr"], "nearest_dopant_A": 4.1}]}, "best-oriented polar": {"search": "PET-MAD relaxed 18 starts, of which 18 kept this phase, and r²SCAN+rVV10 refined 2.", "r²SCAN+rVV10": {"a_b_c_A": [5.277, 5.088, 5.126], "angles_deg": [89.5, 89.6, 90.0], "volume_per_cation_site_A3": 34.4, "by_element": {"Gd": {"coordination": 6.9, "bond_A": 2.325, "bader_charge_e": 2.21}, "Zr": {"coordination": 6.6, "bond_A": 2.143, "bader_charge_e": 2.69}, "O": {"coordination": 3.4, "bond_A": 2.148, "bader_charge_e": -1.35}}, "mean_stress_in_the_plane_GPa": 0.0}, "r²SCAN": {"a_b_c_A": [5.292, 5.099, 5.139], "angles_deg": [89.5, 89.6, 90.0]}, "PBEsol": {"a_b_c_A": [5.262, 5.077, 5.112], "angles_deg": [89.5, 89.7, 90.0]}, "LDA": {"a_b_c_A": [5.216, 5.043, 5.074], "angles_deg": [89.5, 89.7, 90.0]}, "gap_eV": {"r²SCAN+rVV10": 3.95, "r²SCAN": 3.99, "PBEsol": 3.5, "LDA": 3.51, "HSE06": 5.04}, "last_filled_and_first_empty_levels'_shifts_from_the_polar_phase_eV": {"HSE06": [0.0, 0.0]}}, "non-polar orthorhombic (Pbcn)": {"not_found": "It wasn't found without stress, so it wasn't tried as a film."}}, "r²SCAN+rVV10_structure_of_the_polar_phase": {"cell_A": [[10.553, 0.0, 0.0], [0.0, 10.176, 0.0], [0.063, 0.081, 10.251]], "fractional_positions": {"Gd": "0.0068 0.0070 0.0113; 0.2366 0.5062 0.2498", "Zr": "0.0171 0.0046 0.5039; 0.0016 0.2377 0.2621; 0.9864 0.2408 0.7527; 0.0120 0.5073 0.9971; 0.0145 0.5098 0.5019; 0.9858 0.7415 0.2514; 0.9851 0.7392 0.7509; 0.2404 0.0053 0.2548; 0.2329 0.0073 0.7529; 0.2681 0.2384 0.9968; 0.2676 0.2401 0.5021; 0.2346 0.5070 0.7517; 0.2638 0.7395 0.9977; 0.2670 0.7428 0.5039; 0.5145 0.0038 0.9980; 0.5170 0.0106 0.4973; 0.4864 0.2398 0.2431; 0.4840 0.2419 0.7459; 0.5150 0.5063 0.9983; 0.5119 0.5093 0.4999; 0.4819 0.7465 0.2476; 0.4846 0.7417 0.7501; 0.7364 0.0137 0.2493; 0.7337 0.0073 0.7453; 0.7539 0.2379 0.9841; 0.7667 0.2433 0.4983; 0.7271 0.5277 0.2593; 0.7344 0.5078 0.7443; 0.7659 0.7401 0.9949; 0.7664 0.7480 0.5035", "O": "0.1452 0.1475 0.1355; 0.1218 0.1401 0.3833; 0.1351 0.1433 0.6281; 0.1189 0.1494 0.8750; 0.0474 0.4047 0.1719; 0.1685 0.3971 0.4357; 0.0646 0.4096 0.6825; 0.1811 0.4086 0.9322; 0.1226 0.6533 0.1201; 0.1112 0.6476 0.3819; 0.1365 0.6401 0.6260; 0.1158 0.6398 0.8724; 0.0699 0.9143 0.2062; 0.1893 0.9122 0.4399; 0.0670 0.9077 0.6815; 0.1861 0.9045 0.9268; 0.3877 0.1000 0.1245; 0.3713 0.1116 0.3737; 0.3861 0.1066 0.6239; 0.3670 0.1048 0.8739; 0.3393 0.3398 0.1600; 0.4270 0.3501 0.4158; 0.3180 0.3418 0.6749; 0.4332 0.3429 0.9188; 0.3924 0.6109 0.1214; 0.3711 0.6162 0.3818; 0.3854 0.6064 0.6289; 0.3649 0.6048 0.8754; 0.3162 0.8392 0.1772; 0.4335 0.8488 0.4252; 0.3189 0.8406 0.6815; 0.4348 0.8382 0.9283; 0.6334 0.1400 0.1189; 0.6205 0.1479 0.3723; 0.6356 0.1439 0.6226; 0.6119 0.1405 0.8707; 0.6043 0.3950 0.1660; 0.6781 0.4113 0.4255; 0.5674 0.4070 0.6718; 0.6788 0.4059 0.9166; 0.6317 0.6488 0.1278; 0.6165 0.6480 0.3747; 0.6340 0.6442 0.6244; 0.6144 0.6406 0.8757; 0.5713 0.9105 0.1793; 0.6852 0.9124 0.4250; 0.5684 0.9076 0.6737; 0.6821 0.9070 0.9237; 0.8723 0.1550 0.1357; 0.8712 0.1058 0.3784; 0.8861 0.1090 0.6256; 0.8563 0.1097 0.8713; 0.9194 0.3525 0.4095; 0.8191 0.3439 0.6704; 0.9240 0.3418 0.9293; 0.8741 0.6005 0.1277; 0.8638 0.6145 0.3779; 0.8842 0.6085 0.6253; 0.8626 0.6000 0.8736; 0.8279 0.8569 0.1653; 0.9333 0.8420 0.4321; 0.8180 0.8427 0.6767; 0.9291 0.8273 0.9220"}}, "run_times": ["one phase's search with PET-MAD, and its r²SCAN+rVV10 relaxations in our DFT code, 5 runs (95 atoms): 604 to 1,074 s each on 4 vCPUs (AMD EPYC).", "one phase's search with PET-MAD, and its r²SCAN+rVV10 relaxations in our DFT code, 5 runs (95 atoms): 894 to 1,762 s each on 8 vCPUs (AMD EPYC).", "tighter r²SCAN+rVV10 relaxations of the phases in our DFT code, 6 runs (95 atoms): 42 to 187 s each on 8 vCPUs (AMD EPYC, Intel Xeon).", "one phase's r²SCAN+rVV10 relaxations in our DFT code as a clamped film, with starts and steps from PET-MAD, 5 runs (95 atoms): 204 to 1,475 s each on 8 vCPUs (Intel Xeon).", "r²SCAN+rVV10 single points in our DFT code, with a search for lower electronic states and Bader charges (95 atoms): 1,244 s on 8 vCPUs (AMD EPYC).", "the phases, bands and saddle relaxed again in r²SCAN, in our DFT code, with steps from PET-MAD (95 atoms): 1,926 s on 8 vCPUs (Intel Xeon).", "tighter r²SCAN relaxations of the phases in our DFT code (95 atoms): 929 s on 8 vCPUs (Intel Xeon).", "r²SCAN single points in our DFT code, with a search for lower electronic states (95 atoms): 572 s on 8 vCPUs (AMD EPYC).", "the phases, bands and saddle relaxed again in PBEsol, in our DFT code, with steps from PET-MAD (95 atoms): 1,243 s on 8 vCPUs (Intel Xeon).", "tighter PBEsol relaxations of the phases in our DFT code (95 atoms): 353 s on 8 vCPUs (Intel Xeon).", "PBEsol single points in our DFT code, with a search for lower electronic states (95 atoms): 805 s on 8 vCPUs (AMD EPYC 9755).", "the phases, bands and saddle relaxed again in LDA, in our DFT code, with steps from PET-MAD (95 atoms): 1,882 s on 8 vCPUs (Intel Xeon).", "tighter LDA relaxations of the phases in our DFT code (95 atoms): 210 s on 8 vCPUs (Intel Xeon).", "LDA single points in our DFT code, with a search for lower electronic states (95 atoms): 789 s on 8 vCPUs (Intel Xeon).", "HSE06 single points in our DFT code, with a search for lower electronic states (95 atoms): 3,688 s on 16 vCPUs (Intel Xeon)."]}